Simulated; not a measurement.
{"formula": "Mn2NiPd5", "space_group": "I4/mmm", "property": "orbital make-up of the electronic states", "method": {"name": "r²SCAN, with Löwdin's projections of the states", "program": "our DFT code", "known_error": "In our tests on 61 crystals, our DFT code and VASP agreed within 0.05 eV on a centre and 1 point on a share nine times in ten, but another choice of orbitals often changes a share by 10 to 60% of itself, and typically moves a centre by 0.1 eV, or by 0.3 for an early metal's d and 0.7 for a metal's p."}, "notes": ["Our DFT code projects the states on free atoms' orbitals, made orthogonal by Löwdin's method, and our own script averages over energy, so counts and shares are approximate.", "A shell's centre is the mean energy of the middle 80% of its filled states, over all its element's atoms, and its marks are the means around their 10% and 90% points. Its count includes its share of the bonds, so a formally empty shell has one too.", "Energies are from the Fermi level, and states are counted down to −12 eV. A shell may have gaps between its marks, so its centre is a mean and needn't be a level. Weight in a distant band can pull a mark far out, and the centre too.", "Densities of states are of both spins, and are converged to about 5%, except beside narrow peaks and in dips. Those at the Fermi level are averaged over about 0.1 eV, so beside a steep edge they take in its tail.", "The rest of the states lies in shells that aren't named, such as most elements' outer s, or in no orbital, as between the atoms. Most metals' empty p shells aren't projected on, so their neighbours' counts and shares take in part of that weight.", "The remaining notes are on the crystal's structure and ground state.", "r²SCAN can give a metal moments that are too large, or that the real one lacks, and can choose the wrong order."], "values": {"filled_shells": {"Mn 3d": {"electrons_per_atom": 5.5, "centre_eV": -2.83, "lower_mark_eV": -4.7, "upper_mark_eV": -1.0}, "Ni 3d": {"electrons_per_atom": 8.8, "centre_eV": -1.7, "lower_mark_eV": -3.6, "upper_mark_eV": -0.6}, "Pd 4d": {"electrons_per_atom": 9.4, "centre_eV": -2.93, "lower_mark_eV": -4.9, "upper_mark_eV": -1.0}}, "states_at_the_fermi_level_per_eV_per_atom": 0.65, "mean_states_per_eV_per_atom_in_ranges_from_the_fermi_level": {"−1.5 to 0 eV": 1.43, "−0.3 to 0 eV": 0.66, "0 to 0.3 eV": 0.65, "0 to 1.5 eV": 0.32}, "shares_at_the_fermi_level_percent": {"Pd 4d": 47, "Ni 3d": 23, "Mn 3d": 9, "the rest": 22}, "states_at_the_fermi_level_per_eV_per_atom_of_its_element": {"Mn 3d": 0.23, "Ni 3d": 1.2, "Pd 4d": 0.49}}, "structure": {"cell": {"a": 5.499, "c": 7.561}, "sites": [["Mn", "4c", 0, 0.5, 0], ["Ni", "2a", 0, 0, 0], ["Pd", "2b", 0, 0, 0.5], ["Pd", "8f", 0.25, 0.25, 0.25]], "relaxed_in": "r²SCAN", "starting_structure": "a calculated one from the Alexandria database"}, "ground_state": {"method": "r²SCAN", "program": "our DFT code", "energy_above_hull_meV_per_atom": 43, "magnetic_order": "ferromagnetic"}, "notes_on_the_results": {"notes": ["Within 1.5 eV of the Fermi level the density of states, per eV and atom and averaged over about 0.1 eV, is highest (2.17) at −1.05 eV. Within 1.5 eV of the Fermi level it is lowest (0.15) at +1.45 eV."]}, "run_times": {"this_property": ["Our DFT code, r²SCAN single point with density of states (8 atoms, 9×9×9 k-mesh, 17×17×17 k-mesh for the density of states, spin-polarised): 62 s on 16 vCPUs (AMD EPYC)."]}}